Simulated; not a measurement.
{"formula": "Ce2PuO6", "space_group": "P-3m1", "property": "relaxed structure and formation energy", "method": {"name": "r²SCAN", "program": "dft", "known_error": "On compounds of Pa to Cm in our tests, with or without rVV10, it missed over 50 measured formation enthalpies by 0.07 to 0.08 eV per atom and 147 volumes by 2.2% on average."}, "notes": ["A learned potential took the relaxation's first steps, and DFT finished it. No distortion of lower symmetry was looked for, except any that an order of spins or orbitals brings, so the crystal may be unstable against one.", "The values with spin–orbit coupling rest on a further run, with no atom moved and the spins started along c. All the others leave it out. With Pa to Cm we haven't tested the coupling's effect on the formation energy against measurement, and it can differ much between functionals and between programs.", "The hull is built from a list of measured and predicted phases of these elements, in the same method. Most of those were relaxed by a learned potential and then loosely by DFT, which in a few left the potential's cell as it was.", "In our tests the cohesive energies of Th to Cm missed by up to 1 eV per atom.", "The density takes Pu's mass number as 244.", "A label such as O1 counts that element's sites, in the structure's order.", "The formation energy is relative to fcc Ce, distorted δ-Pu (not its usual form, antiferromagnetic in r²SCAN, unlike the real metal) and O₂ molecules.", "A partly filled 5f shell has several states in r²SCAN, and a calculation can end in one that is up to 0.1 eV per atom above the lowest, with another gap and another ranking of the magnetic orders.", "The moments on plutonium are the spins alone, without the orbital moment, which opposes the spin and is usually as large or larger. The real moments on plutonium, and their order, may be quite different, or they may vanish.", "Plutonium has no stable isotope, so this crystal is radioactive.", "With spin–orbit coupling a gap in r²SCAN is usually too narrow, so it needn't be nearer the real one than the gap without.", "r²SCAN can choose the wrong magnetic order, or give one to a crystal that really has none."], "caution": "Some of these results are doubtful; see the notes after them.", "values": {"formation_energy_eV_per_atom": -3.672, "energy_above_hull_meV_per_atom": 3, "cohesive_energy_eV_per_atom": 6.81, "band_gap_eV": 0.89, "gap_is_direct": false, "least_direct_gap_eV": 0.95, "density_g_per_cm3": 8.6, "volume_Å3_per_atom": 13.3, "magnetic_order": "ferromagnetic", "kind_of_order_is_decided_in_this_method": false, "net_moment_μB_per_formula_unit": 4.0, "formation_energy_with_spin_orbit_eV_per_atom": -3.687, "band_gap_with_spin_orbit_eV": 0.63, "dimensions_of_bonding": 3, "is_polar": false, "nearest_neighbours_Å": {"Pu–O": 2.33, "Ce–O": 2.34}, "neighbours": {"Ce": "8 O at 2.34 to 2.40 Å [CeO₈ cube]", "Pu": "8 O (6 at 2.33 and 2 at 2.34 Å) [PuO₈ cube]", "O1": "1 Pu at 2.34 Å and 3 Ce at 2.35 Å", "O2": "3 Pu at 2.33 Å and 1 Ce at 2.40 Å", "O3": "4 Ce (3 at 2.34 and 1 at 2.39 Å)"}, "shortest_distances_of_other_pairs_Å": {"Ce–Ce": 3.81, "Pu–Pu": 3.81, "Ce–Pu": 3.85}, "lowest_mixture_of_other_formulas": [{"formula": "CePuO4", "space_group": "R-3m", "share_of_atoms": 0.667, "formation_energy_eV_per_atom": -3.654, "structure_is_from": "Alexandria"}, {"formula": "CeO2", "space_group": "Fm-3m", "share_of_atoms": 0.333, "formation_energy_eV_per_atom": -3.718, "structure_is_from": "the Materials Project"}], "energy_above_that_mixture_meV_per_atom": 3}, "structure": {"cell": {"a": 3.813, "c": 9.507}, "sites": [["Ce", "2d", "1/3", "2/3", 0.3323], ["Pu", "1a", 0, 0, 0], ["O", "2c", 0, 0, 0.2466], ["O", "2d", "1/3", "2/3", 0.08], ["O", "2d", "1/3", "2/3", 0.5841]], "relaxed_in": "r²SCAN", "before_relaxation": {"source": "a calculated one, made by putting other elements into a structure from the Materials Project or the Crystallography Open Database and relaxing it with the learned potential PET-OMat", "space_group": "P-3m1", "cell": {"a": 3.845, "c": 9.417}, "sites": [["Ce", "2d", "1/3", "2/3", 0.3319], ["Pu", "1a", 0, 0, 0], ["O", "2c", 0, 0, 0.2443], ["O", "2d", "1/3", "2/3", 0.0783], ["O", "2d", "1/3", "2/3", 0.5842]]}}, "notes_on_the_results": {"notes": ["Through its 8 O, Ce shares edges with 9 Ce and 3 Pu. Through its 8 O, Pu shares edges with 6 Ce and 6 Pu.", "Another structure of this formula, one built by analogy in space group Immm, is level with the crystal, and has nearly the same volume.", "The relaxed crystal is itself among the listed phases, one built by analogy with a form of Ce₂ThO₆.", "The magnetic order is undecided, since the lowest states are too close to rank with confidence.", "The gap depends on the order: in r²SCAN and on the same k-points, another state, with opposed spins and no net moment, has a gap that is 0.06 eV wider. Its orbitals stay ordered only under a strain of 1.5%, more than they cause, so that was kept, and its energy is a little above its minimum.", "A distortion to a lower symmetry strains the crystal by up to 1.1%, which is averaged out in the structure that is given. Before that averaging, Pu has 8 O (4 at 2.32, 2 at 2.34 and 2 at 2.35 Å).", "The band gap is indirect, from Γ to L. Both edges of the gap belong to the majority spin. The least direct gap within one spin lies at L. r²SCAN puts the filled 5f levels of plutonium too high and the empty ones too low, so the real gap may be much wider than r²SCAN's, as it was by 1.5 to 2 eV in our tests of three dioxides."]}, "run_times": {"relaxation_and_ground_state": ["r²SCAN single point, 12 runs (spin-polarised): from 16 s (9 atoms, 144 k-points, light settings) to 4.2 min (9 atoms, 192 k-points, light settings) on 4 vCPUs (Intel Xeon), summing to 16 min.", "r²SCAN single point, 14 runs (spin-polarised): from 20 s (18 atoms, 144 k-points, light settings) to 7.4 min (18 atoms, 160 k-points) on 16 vCPUs, summing to 31 min.", "r²SCAN relaxation, 4 runs (spin-polarised): from 39 s (9 atoms, 400 k-points, 6 steps) to 3.2 min (18 atoms, 96 k-points, 10 steps) on 16 vCPUs (Intel Xeon), summing to 7.5 min.", "r²SCAN single point with band energies, 2 runs (9 atoms, 320 k-points, spin-polarised): 52 s (bands at 46 k-points) and 57 s (bands at 279 k-points) on 16 vCPUs (Intel Xeon).", "r²SCAN single point with band energies (9 atoms, 120 k-points, bands at 16 k-points, spin-polarised): 3.3 min on 4 vCPUs (Intel Xeon).", "r²SCAN+SOC single point with band energies, 2 runs (9 atoms, 120 k-points): 4.2 min (bands at 16 k-points) and 6.2 min (with a search for the band edges over many further k-points) on 16 vCPUs (Intel Xeon).", "Together these used 15 vCPU-hours."]}}